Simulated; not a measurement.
{"formula": "Ca2SiO4", "space_group": "Pnma", "property": "electric field gradients and quadrupole couplings", "method": {"name": "r²SCAN", "program": "dft", "known_error": "In our tests on 74 crystals, 83 quadrupole couplings of various elements lay typically 10% from the measured ones, and within 25% four times in five, though small ones can be far off."}, "notes": ["The gradients are for atoms at rest. Vzz is the tensor's principal value of largest size. A coupling is the size of eQVzz/h, for the isotope's tabulated quadrupole moment Q (Stone, IAEA, INDC(NDS)-0833, 2021). A site's number counts its element's sites in the structure's order.", "The remaining notes are on the crystal's structure and ground state.", "The gap in r²SCAN is typically 20 to 30% too narrow, by our tests."], "caution": "Some of these results are doubtful; see the notes after them.", "values": {"sites": {"Ca1": {"Vzz_1e21_V_per_m2": 3.84, "asymmetry": 0.8, "isotope": "43Ca", "quadrupole_coupling_size_MHz": 3.79, "highest_NQR_line_MHz": 0.756}, "Ca2": {"Vzz_1e21_V_per_m2": 4.34, "asymmetry": 0.85, "isotope": "43Ca", "quadrupole_coupling_size_MHz": 4.28, "highest_NQR_line_MHz": 0.845}, "Si": {"Vzz_1e21_V_per_m2": 0.75, "asymmetry": 0.8}, "O1": {"Vzz_1e21_V_per_m2": 4.22, "asymmetry": 0.82, "Vzz_axis": "at 14° to its shortest bond (to Si)", "isotope": "17O", "quadrupole_coupling_size_MHz": 2.61, "highest_NQR_line_MHz": 0.712}, "O2": {"Vzz_1e21_V_per_m2": 4.21, "asymmetry": 0.54, "Vzz_axis": "towards a neighbouring Si", "isotope": "17O", "quadrupole_coupling_size_MHz": 2.61, "highest_NQR_line_MHz": 0.744}, "O3": {"Vzz_1e21_V_per_m2": 3.81, "asymmetry": 0.19, "Vzz_axis": "towards a neighbouring Si", "isotope": "17O", "quadrupole_coupling_size_MHz": 2.36, "highest_NQR_line_MHz": 0.703}}}, "structure": {"cell": {"a": 9.697, "b": 7.016, "c": 5.345}, "sites": [["Ca", "4a", 0, 0, 0], ["Ca", "4c", 0.1509, 0.25, 0.4906], ["Si", "4c", 0.3211, 0.25, 0.9918], ["O", "4c", 0.1527, 0.25, 0.9493], ["O", "4c", 0.3653, 0.25, 0.2894], ["O", "8d", 0.1181, 0.561, 0.3562]], "relaxed_in": "r²SCAN", "starting_structure": "a calculated one from the Materials Project"}, "ground_state": {"method": "r²SCAN", "program": "dft", "energy_above_hull_meV_per_atom": 40, "magnetic_order": "none"}, "notes_on_the_results": {"notes": ["By Löwdin's projections, O1's p orbital along the axis of Vzz holds 1.64 electrons, and the two across it 1.75 each on average; O2's p orbital along the axis of Vzz holds 1.64 electrons, and the two across it 1.75 each on average; O3's p orbital along the axis of Vzz holds 1.64 electrons, and the two across it 1.75 each on average. These counts move charge from anions to cations, so they compare only between sites with like neighbours, and to about 0.03 electron. In our tests an imbalance of under 0.2 electron followed the gradient poorly.", "Where the asymmetry is near 1, Vzz's sign and axis say little.", "The remaining notes are on the crystal's structure and ground state.", "The crystal's relaxation began in space group P2_1/c with 28 atoms in the primitive cell, and ended within 0.03 Å of the higher symmetry of space group Pnma.", "The crystal lies 40 meV per atom above another structure of this formula, a measured one (COD 9014595) in space group Pnma too but with its atoms arranged differently."]}, "run_times": {"this_property": ["r²SCAN single point with electric field gradients (28 atoms, 120 k-points): 11 s on 16 vCPUs (AMD EPYC).", "r²SCAN single point (28 atoms, 120 k-points): 22 s on 16 vCPUs (AMD EPYC).", "Together these used 8.8 vCPU-minutes."]}}